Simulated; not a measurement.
{"formula": "V8Al", "space_group": "I4/mmm", "property": "magnetic moments under pressure", "method": {"name": "r²SCAN, from cells of slightly less and more volume with the shape and atoms relaxed, at 0 K", "program": "dft", "known_error": "In our tests of r²SCAN on three strongly magnetic metals, the net moment's fall with pressure was within 12% of the measured one in two of them, but three times too small in YFe₂, and in 29 crystals whose d ln m/d ln V was 1 or more, another meta-GGA found no magnetic order in half, and typically differed by a factor of two in the rest."}, "notes": ["The remaining notes are on the crystal's structure and ground state.", "r²SCAN can give a metal moments that are too large, or that the real one lacks, and can choose the wrong order."], "caution": "The crystal's structure or ground state is in some doubt; see the notes after the results.", "values": {"log_moment_slope_with_log_volume": 8.26, "hydrostatic_bulk_modulus_GPa": 138}, "structure": {"cell": {"a": 9.01, "c": 3.045}, "sites": [["V", "8h", 0.3284, 0.3284, 0], ["V", "8i", 0.3364, 0, 0], ["Al", "2a", 0, 0, 0]], "relaxed_in": "r²SCAN", "starting_structure": "a calculated one from the Alexandria database"}, "ground_state": {"method": "r²SCAN", "program": "dft", "energy_above_hull_meV_per_atom": 43, "magnetic_order": "antiferromagnetic"}, "notes_on_the_results": {"notes": ["With 2% less and more volume (steps of 0.02 in ln V), and the shape and atoms relaxed, in the same magnetic order, the pressure changes by +2.95 and −2.57 GPa, which is a bulk modulus of 138 GPa. Each 1% of volume changes a by 0.34% and c by 0.31%.", "The integral of the spin density's size, which is 0.70 μB per atom, changes by −15.79% when squeezed and by +17.24% when stretched, so d ln m/d ln V is 8.26.", "The remaining notes are on the crystal's structure and ground state.", "In its magnetic order, a distortion strains the crystal by up to 0.8%, which is averaged out in the structure that is given."]}, "run_times": {"this_property": ["r²SCAN relaxation in a fixed cell, 9 runs (18 atoms, 384 k-points, spin-polarised): from 75 s (2 steps) to 2.8 min (4 steps) on 16 vCPUs (AMD EPYC), summing to 17 min."]}}